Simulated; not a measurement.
{"formula": "La3PdZn3", "space_group": "Imm2", "property": "Bader charges", "method": {"name": "r²SCAN, with Bader's analysis of the density", "program": "our DFT code", "known_error": "In our tests on over 100 crystals, our DFT code's and VASP's mean charges of an element differed by 0.01 e in the median, and by about 0.3 e at most, in perchlorates, where our DFT code's match a calculation with all the electrons."}, "notes": ["Sites are numbered by element in the order of the structure's list, and are given only where an element's atoms differ by 0.05 e or more.", "A Bader charge is not an oxidation state: in a salt it's usually smaller, and in an alloy it also counts how the atoms share the space.", "Our own script averages the atoms' charges, and gives any maximum of the density on a bond between two like atoms of a non-metal or metalloid to those atoms."], "caution": "Some of these results are doubtful; see the notes after them.", "values": {"mean_charges_e": null}, "structure": {"cell": {"a": 3.891, "b": 4.547, "c": 19.943}, "sites": [["La", "2a", 0, 0, 0], ["La", "2a", 0, 0, 0.372], ["La", "2b", 0, 0.5, 0.1781], ["Pd", "2b", 0, 0.5, 0.6168], ["Zn", "2a", 0, 0, 0.5462], ["Zn", "2a", 0, 0, 0.817], ["Zn", "2b", 0, 0.5, 0.7483]], "relaxed_in": "r²SCAN", "starting_structure": "a calculated one from the Alexandria database"}, "ground_state": {"method": "r²SCAN", "program": "our DFT code", "energy_above_hull_meV_per_atom": 37, "magnetic_order": "ferromagnetic", "kind_of_order_is_decided_in_this_method": false}, "notes_on_the_results": {"notes": ["A run for this analysis departs from the ground state's: a moment differs by 0.20 μB. So one of the two isn't converged, or they are in different states. For that reason its figures, which follow, don't count as the crystal's values.", "Bader charges, in e, as each element's mean: La +1.20, Pd −1.21 and Zn −0.80.", "Where an element's atoms differ, their charges by site are: La1 +1.10, La2 +1.06, La3 +1.45, Zn1 −0.82, Zn2 −0.99 and Zn3 −0.60.", "The atoms' regions have mean volumes, in Å³, of: La 26.3, Pd 25.0 and Zn 24.2.", "The remaining notes are on the crystal's structure and ground state.", "The magnetic order is undecided, since a rougher run with opposed spins, which are slight within the atomic spheres, ended near or below parallel spins and wasn't followed up. DFT often gives a metal weak moments that the real one lacks, so this one's may not be real."]}, "run_times": {"this_property": ["Our DFT code, r²SCAN single point with Bader charges, 2 runs (7 atoms, 560 k-points, spin-polarised): 88 s to 2.3 min each on 16 vCPUs (AMD EPYC)."]}}